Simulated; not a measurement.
{"formula": "Np(P2S6)2", "space_group": "I4_1/a", "property": "magnetic ordering temperature, exchange couplings and magnons", "method": {"name": "r²SCAN fit to collinear orders' energies, with a classical Monte Carlo", "program": "The DFT code and UppASD 6.0.2", "known_error": "Our tests had too few crystals with such spins to give its error."}, "notes": ["These values belong to the calculated collinear order, which may well not be the real one, and another order would have others.", "The couplings are from the energies of collinear orders, with the relaxed crystal held. 7 runs were made, in cells of up to 68 atoms. The k-meshes have 8 to 27 points.", "The remaining notes are on the crystal's structure and ground state.", "A partly filled 5f shell has several states in r²SCAN, and a calculation can end in one that is up to 0.1 eV per atom above the lowest, with another gap and another ranking of the magnetic orders.", "The ground state's moments on neptunium are the spins alone, without the orbital moments that spin–orbit coupling brings. The real moments on neptunium, and their order, may be quite different, or they may vanish.", "r²SCAN puts the filled 5f levels of neptunium too high and the empty ones too low, so the real gap may be much wider than r²SCAN's.", "With spin–orbit coupling a gap in r²SCAN is usually too narrow, so it needn't be nearer the real one than the gap without.", "r²SCAN can choose the wrong magnetic order, or give one to a crystal that really has none."], "caution": "Some of these results are doubtful; see the notes after them.", "values": {"curie_temperature_K": null}, "structure": {"origin_choice": 2, "cell": {"a": 13.167, "c": 9.862}, "sites": [["Np", "4a", 0, 0.25, 0.125], ["P", "16f", 0.0063, 0.0662, 0.3807], ["S", "16f", 0.0635, 0.4194, 0.5745], ["S", "16f", 0.0833, 0.3665, 0.9034], ["S", "16f", 0.0919, 0.4282, 0.2267]], "relaxed_in": "r²SCAN", "starting_structure": "a measured one from the Crystallography Open Database"}, "ground_state": {"method": "r²SCAN", "program": "dft", "energy_above_hull_meV_per_atom": 0, "magnetic_order": "ferromagnetic", "kind_of_order_is_decided_in_this_method": false}, "notes_on_the_results": {"notes": ["The fit is too poor for any of the figures below to be given as a value. Such a misfit comes from couplings of more than two spins, from orbitals that are filled differently in different orders, or from longer couplings than could be fitted.", "They are fitted to E = −Σ J e·e over pairs of unit vectors, so a positive J favours parallel spins. There is 1 coupling, out to 7.0 Å, which takes in those of longer bonds. The fit misses the energies by 0.03 meV per spin, where those energies span 0.08 meV per spin. The spins are Np 3.0 μB, by the orders' net moments. Spin–orbit coupling is left out, and the functional describes the f moments of Np badly, so what follows may be far from the truth.", "No coupling reaches 0.01 meV, so its spins are as good as free, and there are no values.", "The remaining notes are on the crystal's structure and ground state.", "Its volume ends 6% larger than in the measured structure from which it began, which is beyond the usual error.", "The magnetic order is undecided, since the lowest states are too close to rank with confidence. The spins lie 7.0 Å or more apart and hardly couple, so they would be paramagnetic at all but the lowest temperatures."]}, "run_times": {"this_property": ["r²SCAN single point, 7 runs (spin-polarised): from 35 s (34 atoms, 3×3×3 k-mesh) to 2.6 min (68 atoms, 8 k-points) on 16 vCPUs (AMD EPYC), summing to 11 min."]}}